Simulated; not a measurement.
{"formula": "HfNiAl2", "space_group": "Cmcm", "property": "electric field gradients and quadrupole couplings", "method": {"name": "r²SCAN", "program": "our DFT code", "known_error": "In our tests on 74 crystals, 83 quadrupole couplings of various elements lay typically 10% from the measured ones, and within 25% four times in five, though small ones can be far off."}, "notes": ["The gradients are for atoms at rest. Vzz is the tensor's principal value of largest size. A coupling is the size of eQVzz/h, for the isotope's tabulated quadrupole moment Q (Stone, IAEA, INDC(NDS)-0833, 2021).", "Spin–orbit coupling is left out, which can move the gradients at and beside Hf. In our tests it moved some heavy elements' by next to nothing, and Bi's in Bi₂Se₃ by over half.", "The gradient at Ni is less sure than the known error says. In our repeats of gradients over 0.3 × 10²¹ V/m² that passed our other checks, our DFT code's and VASP's sizes differed by over a quarter at 17 of 48 sites of Ni and 12 of 44 of Ir, against 4% of all others."], "caution": "Some of these results are doubtful; see the notes after them.", "structure": {"cell": {"a": 4.02, "b": 9.442, "c": 6.454}, "sites": [["Hf", "4c", 0, 0.0665, 0.25], ["Ni", "4c", 0, 0.7908, 0.25], ["Al", "8f", 0, 0.3584, 0.05]], "relaxed_in": "r²SCAN", "starting_structure": "a calculated one from the Alexandria database"}, "values": {"sites": {"Hf": {"Vzz_1e21_V_per_m2": -15.1, "asymmetry": 0.4, "isotope": "177Hf", "quadrupole_coupling_size_MHz": 1227, "highest_NQR_line_MHz": 259}, "Ni": {"Vzz_1e21_V_per_m2": 3.84, "asymmetry": 0.4, "isotope": "61Ni", "quadrupole_coupling_size_MHz": 15.0, "highest_NQR_line_MHz": 7.7}, "Al": {"Vzz_1e21_V_per_m2": 1.46, "asymmetry": 0.02, "Vzz_axis": "along b", "isotope": "27Al", "quadrupole_coupling_size_MHz": 5.18, "highest_NQR_line_MHz": 1.55}}}, "ground_state": {"method": "r²SCAN", "program": "our DFT code", "energy_above_hull_meV_per_atom": 19, "magnetic_order": "none"}, "notes_on_the_results": {"notes": ["Among the atoms of Al, Vzz lies along 2 different directions.", "By Löwdin's projections, Al's p orbital along the axis of Vzz holds 0.77 electrons, and the two across it 0.86 each on average. These counts move charge from anions to cations, so they compare only between sites with like neighbours, and to about 0.03 electron. In our tests an imbalance of under 0.2 electron followed the gradient poorly.", "At Hf and Ni, a coarser mesh of k-points may change the gradient by up to a quarter, or by 0.04 × 10²¹ V/m² where it is small."]}, "run_times": {"this_property": ["Our DFT code, r²SCAN single point with electric field gradients, 2 runs (8 atoms): 10 s (1,470 k-points) and 20 s (3,240 k-points) on 16 vCPUs (AMD EPYC).", "Our DFT code, r²SCAN single point (8 atoms, 800 k-points): 30 s on 4 vCPUs (AMD EPYC).", "Together these used 10 vCPU-minutes."]}}